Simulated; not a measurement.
{"series": "A molecule breaks one of a surface atom's bonds (the proton's relay: none; the surface: Ge(100)-(2×1), with one H on each dimer atom; the site: 1; the bond: to *Ge (a back bond); the atom's end groups: H; the atom's bonds to the solid: 3)", "what_changes": "the etchant", "about": "These values are gathered from the members' own records, and the series may have further members that aren't given here. A pair of members is compared in the methods that have both. The methods disagree on it if two put it in opposite orders, each by more than any stated margin, and it's otherwise too close to tell if one is within that margin. Signs are counted likewise. A percentage is null where the mean size is within the margin. Agreement between methods doesn't show that they're right.", "quantities": [{"quantity": "the barrier from the lowest earlier minimum on the surface to the saddle, in eV", "methods_and_checks": [{"for": ["Cl₂", "F₂", "HBr"], "about": "Plane-wave PAW DFT on slabs in VASP 6.6.1, with no zero-point terms. A learned potential proposed the structures, r²SCAN+rVV10 converged them, and any other method is a single point on those. Where 17 saddles from the same search were set against experiments, mostly for small molecules on silicon and metals, r²SCAN+rVV10's energy from the gas was off by 0.38 eV on average (70% of their mean size), and too low in 16. Against seven measured activation energies of eliminations from silanes, halodisilanes and germanes in the gas, r²SCAN+rVV10 with zero-point terms was off by 0.18 eV on average (8%), and missed our mark on the changes between like reactions (0.28 eV off, or about 100% of their mean size). On those molecules ωB97M-V (7%) and CCSD(T) (5%) met our marks. The highest step of one atom's removal didn't predict the measured activation energies of eight whole etches of Si and SiO₂, and missed our mark. Three of those, all by halogens or their atoms, had a stage for which no path to a stable product was found, and the other five were off by 0.8 eV on average (about 80%). These checks, and any counts of repeated searches, are from calculations in our DFT code, another code. The quickest 26 of 28 steps that were searched afresh in both codes had the same sort of outcome, though in one a search found only a part of the path. Their r²SCAN+rVV10 barriers and other energies differed by a mean 0.018 eV (under 2%), and by at most 0.05 eV but for two reaction energies (0.13 and 0.28 eV), whose searches probably found different products. The other 2 weren't compared. RPBE has no dispersion term, so can put a state that dispersion binds, as it does a large adsorbed molecule, far too high. The methods' agreement is therefore also counted without it."}, {"for": ["HCl", "HF", "H₂", "NH₃"], "about": "Plane-wave PAW DFT on slabs in VASP 6.6.1, with no zero-point terms. A learned potential proposed the structures, r²SCAN+rVV10 converged them, and any other method is a single point on those. Where 17 saddles from the same search were set against experiments, mostly for small molecules on silicon and metals, r²SCAN+rVV10's energy from the gas was off by 0.38 eV on average (70% of their mean size), and too low in 16. Against seven measured activation energies of eliminations from silanes, halodisilanes and germanes in the gas, r²SCAN+rVV10 with zero-point terms was off by 0.18 eV on average (8%), and missed our mark on the changes between like reactions (0.28 eV off, or about 100% of their mean size). On those molecules ωB97M-V (7%) and CCSD(T) (5%) met our marks. The highest step of one atom's removal didn't predict the measured activation energies of eight whole etches of Si and SiO₂, and missed our mark. Three of those, all by halogens or their atoms, had a stage for which no path to a stable product was found, and the other five were off by 0.8 eV on average (about 80%). These checks, and any counts of repeated searches, are from calculations in our DFT code, another code. The quickest 26 of 28 steps that were searched afresh in both codes had the same sort of outcome, though in one a search found only a part of the path. Their r²SCAN+rVV10 barriers and other energies differed by a mean 0.018 eV (under 2%), and by at most 0.05 eV but for two reaction energies (0.13 and 0.28 eV), whose searches probably found different products. The other 2 weren't compared. RPBE has no dispersion term, so can put a state that dispersion binds, as it does a large adsorbed molecule, far too high. The methods' agreement is therefore also counted without it. A value “on a cluster” is a hybrid's on the slab, corrected to the named method on a cluster that is cut from it, and so isn't independent of that hybrid's."}], "members": [{"member": "Cl₂", "note": "No path was found. A search for the etchant's first reaction there has a record of its own."}, {"member": "F₂", "note": "No path was found. A search for the etchant's first reaction there has a record of its own."}, {"member": "HBr", "note": "No path was found."}, {"member": "HCl", "note": "Its own record lists a doubt.", "r²SCAN+rVV10": 1.38, "HSE06-D3(BJ)": 1.48, "rev-vdW-DF2": 1.28, "RPBE": 1.61, "ωB97M-V on a cluster": 1.58}, {"member": "HF", "r²SCAN+rVV10": 1.7, "HSE06-D3(BJ)": 1.85, "rev-vdW-DF2": 1.58, "RPBE": 1.67, "ωB97M-V on a cluster": 1.9}, {"member": "H₂", "r²SCAN+rVV10": 2.58, "HSE06-D3(BJ)": 2.63, "rev-vdW-DF2": 2.21, "RPBE": 2.27, "ωB97M-V on a cluster": 2.9}, {"member": "NH₃", "r²SCAN+rVV10": 1.71, "HSE06-D3(BJ)": 1.81, "rev-vdW-DF2": 1.65, "RPBE": 1.73, "ωB97M-V on a cluster": 1.91}], "agreement": {"margin": 0.03, "all methods but RPBE and ωB97M-V on a cluster": {"on_each_member's_sign": {"agree": 4, "disagree": 0}, "on_each_pair's_order": {"agree": 5, "disagree": 1}}, "all methods": {"on_each_member's_sign": {"agree": 4, "disagree": 0}, "on_each_pair's_order": {"agree": 5, "disagree": 1}}, "HSE06-D3(BJ) against r²SCAN+rVV10": {"on_each_member's_sign": {"agree": 4, "disagree": 0}, "on_each_pair's_order": {"agree": 5, "disagree": 0, "too_close_to_tell": 1}, "mean_difference": 0.1, "mean_absolute_difference_as_percent_of_the_mean_size": 5.4, "mean_absolute_difference_in_changes_between_members_as_percent_of_their_mean_size": 8.3}, "rev-vdW-DF2 against r²SCAN+rVV10": {"on_each_member's_sign": {"agree": 4, "disagree": 0}, "on_each_pair's_order": {"agree": 5, "disagree": 0, "too_close_to_tell": 1}, "mean_difference": -0.162, "mean_absolute_difference_as_percent_of_the_mean_size": 8.8, "mean_absolute_difference_in_changes_between_members_as_percent_of_their_mean_size": 26.3}, "RPBE against r²SCAN+rVV10": {"on_each_member's_sign": {"agree": 4, "disagree": 0}, "on_each_pair's_order": {"agree": 5, "disagree": 0, "too_close_to_tell": 1}, "mean_difference": -0.0225, "mean_absolute_difference_as_percent_of_the_mean_size": 8.0, "mean_absolute_difference_in_changes_between_members_as_percent_of_their_mean_size": 46.3}, "ωB97M-V on a cluster against r²SCAN+rVV10": {"on_each_member's_sign": {"agree": 4, "disagree": 0}, "on_each_pair's_order": {"agree": 5, "disagree": 0, "too_close_to_tell": 1}, "mean_difference": 0.23, "mean_absolute_difference_as_percent_of_the_mean_size": 12.5, "mean_absolute_difference_in_changes_between_members_as_percent_of_their_mean_size": 10.0}}}, {"quantity": "the largest rise on the whole way from the reactants to the products, any desorption included, in eV", "methods_and_checks": [{"for": ["Cl₂", "F₂", "HBr"], "about": "Plane-wave PAW DFT on slabs in VASP 6.6.1, with no zero-point terms. A learned potential proposed the structures, r²SCAN+rVV10 converged them, and any other method is a single point on those. Where 17 saddles from the same search were set against experiments, mostly for small molecules on silicon and metals, r²SCAN+rVV10's energy from the gas was off by 0.38 eV on average (70% of their mean size), and too low in 16. Against seven measured activation energies of eliminations from silanes, halodisilanes and germanes in the gas, r²SCAN+rVV10 with zero-point terms was off by 0.18 eV on average (8%), and missed our mark on the changes between like reactions (0.28 eV off, or about 100% of their mean size). On those molecules ωB97M-V (7%) and CCSD(T) (5%) met our marks. The highest step of one atom's removal didn't predict the measured activation energies of eight whole etches of Si and SiO₂, and missed our mark. Three of those, all by halogens or their atoms, had a stage for which no path to a stable product was found, and the other five were off by 0.8 eV on average (about 80%). These checks, and any counts of repeated searches, are from calculations in our DFT code, another code. The quickest 26 of 28 steps that were searched afresh in both codes had the same sort of outcome, though in one a search found only a part of the path. Their r²SCAN+rVV10 barriers and other energies differed by a mean 0.018 eV (under 2%), and by at most 0.05 eV but for two reaction energies (0.13 and 0.28 eV), whose searches probably found different products. The other 2 weren't compared. RPBE has no dispersion term, so can put a state that dispersion binds, as it does a large adsorbed molecule, far too high. The methods' agreement is therefore also counted without it."}, {"for": ["HCl", "HF", "H₂", "NH₃"], "about": "Plane-wave PAW DFT on slabs in VASP 6.6.1, with no zero-point terms. A learned potential proposed the structures, r²SCAN+rVV10 converged them, and any other method is a single point on those. Where 17 saddles from the same search were set against experiments, mostly for small molecules on silicon and metals, r²SCAN+rVV10's energy from the gas was off by 0.38 eV on average (70% of their mean size), and too low in 16. Against seven measured activation energies of eliminations from silanes, halodisilanes and germanes in the gas, r²SCAN+rVV10 with zero-point terms was off by 0.18 eV on average (8%), and missed our mark on the changes between like reactions (0.28 eV off, or about 100% of their mean size). On those molecules ωB97M-V (7%) and CCSD(T) (5%) met our marks. The highest step of one atom's removal didn't predict the measured activation energies of eight whole etches of Si and SiO₂, and missed our mark. Three of those, all by halogens or their atoms, had a stage for which no path to a stable product was found, and the other five were off by 0.8 eV on average (about 80%). These checks, and any counts of repeated searches, are from calculations in our DFT code, another code. The quickest 26 of 28 steps that were searched afresh in both codes had the same sort of outcome, though in one a search found only a part of the path. Their r²SCAN+rVV10 barriers and other energies differed by a mean 0.018 eV (under 2%), and by at most 0.05 eV but for two reaction energies (0.13 and 0.28 eV), whose searches probably found different products. The other 2 weren't compared. RPBE has no dispersion term, so can put a state that dispersion binds, as it does a large adsorbed molecule, far too high. The methods' agreement is therefore also counted without it. A value “on a cluster” is a hybrid's on the slab, corrected to the named method on a cluster that is cut from it, and so isn't independent of that hybrid's."}], "members": [{"member": "Cl₂", "note": "No path was found. A search for the etchant's first reaction there has a record of its own."}, {"member": "F₂", "note": "No path was found. A search for the etchant's first reaction there has a record of its own."}, {"member": "HBr", "note": "No path was found."}, {"member": "HCl", "note": "Its own record lists a doubt.", "r²SCAN+rVV10": 1.38, "HSE06-D3(BJ)": 1.48, "rev-vdW-DF2": 1.28, "RPBE": 1.76, "ωB97M-V on a cluster": 1.58}, {"member": "HF", "r²SCAN+rVV10": 1.7, "HSE06-D3(BJ)": 1.85, "rev-vdW-DF2": 1.58, "RPBE": 1.67, "ωB97M-V on a cluster": 1.9}, {"member": "H₂", "r²SCAN+rVV10": 2.58, "HSE06-D3(BJ)": 2.63, "rev-vdW-DF2": 2.21, "RPBE": 2.34, "ωB97M-V on a cluster": 2.9}, {"member": "NH₃", "r²SCAN+rVV10": 1.71, "HSE06-D3(BJ)": 1.81, "rev-vdW-DF2": 1.65, "RPBE": 1.86, "ωB97M-V on a cluster": 1.91}], "agreement": {"margin": 0.03, "all methods but RPBE and ωB97M-V on a cluster": {"on_each_member's_sign": {"agree": 4, "disagree": 0}, "on_each_pair's_order": {"agree": 5, "disagree": 1}}, "all methods": {"on_each_member's_sign": {"agree": 4, "disagree": 0}, "on_each_pair's_order": {"agree": 4, "disagree": 2}}, "HSE06-D3(BJ) against r²SCAN+rVV10": {"on_each_member's_sign": {"agree": 4, "disagree": 0}, "on_each_pair's_order": {"agree": 5, "disagree": 0, "too_close_to_tell": 1}, "mean_difference": 0.1, "mean_absolute_difference_as_percent_of_the_mean_size": 5.4, "mean_absolute_difference_in_changes_between_members_as_percent_of_their_mean_size": 8.3}, "rev-vdW-DF2 against r²SCAN+rVV10": {"on_each_member's_sign": {"agree": 4, "disagree": 0}, "on_each_pair's_order": {"agree": 5, "disagree": 0, "too_close_to_tell": 1}, "mean_difference": -0.162, "mean_absolute_difference_as_percent_of_the_mean_size": 8.8, "mean_absolute_difference_in_changes_between_members_as_percent_of_their_mean_size": 26.3}, "RPBE against r²SCAN+rVV10": {"on_each_member's_sign": {"agree": 4, "disagree": 0}, "on_each_pair's_order": {"agree": 4, "disagree": 1, "too_close_to_tell": 1}, "mean_difference": 0.065, "mean_absolute_difference_as_percent_of_the_mean_size": 10.9, "mean_absolute_difference_in_changes_between_members_as_percent_of_their_mean_size": 56.5}, "ωB97M-V on a cluster against r²SCAN+rVV10": {"on_each_member's_sign": {"agree": 4, "disagree": 0}, "on_each_pair's_order": {"agree": 5, "disagree": 0, "too_close_to_tell": 1}, "mean_difference": 0.23, "mean_absolute_difference_as_percent_of_the_mean_size": 12.5, "mean_absolute_difference_in_changes_between_members_as_percent_of_their_mean_size": 10.0}}}, {"quantity": "the saddle's energy from the gas, in eV", "methods_and_checks": [{"for": ["Cl₂", "F₂", "HBr"], "about": "Plane-wave PAW DFT on slabs in VASP 6.6.1, with no zero-point terms. A learned potential proposed the structures, r²SCAN+rVV10 converged them, and any other method is a single point on those. Where 17 saddles from the same search were set against experiments, mostly for small molecules on silicon and metals, r²SCAN+rVV10's energy from the gas was off by 0.38 eV on average (70% of their mean size), and too low in 16. Against seven measured activation energies of eliminations from silanes, halodisilanes and germanes in the gas, r²SCAN+rVV10 with zero-point terms was off by 0.18 eV on average (8%), and missed our mark on the changes between like reactions (0.28 eV off, or about 100% of their mean size). On those molecules ωB97M-V (7%) and CCSD(T) (5%) met our marks. The highest step of one atom's removal didn't predict the measured activation energies of eight whole etches of Si and SiO₂, and missed our mark. Three of those, all by halogens or their atoms, had a stage for which no path to a stable product was found, and the other five were off by 0.8 eV on average (about 80%). These checks, and any counts of repeated searches, are from calculations in our DFT code, another code. The quickest 26 of 28 steps that were searched afresh in both codes had the same sort of outcome, though in one a search found only a part of the path. Their r²SCAN+rVV10 barriers and other energies differed by a mean 0.018 eV (under 2%), and by at most 0.05 eV but for two reaction energies (0.13 and 0.28 eV), whose searches probably found different products. The other 2 weren't compared. RPBE has no dispersion term, so can put a state that dispersion binds, as it does a large adsorbed molecule, far too high. The methods' agreement is therefore also counted without it."}, {"for": ["HCl", "HF", "H₂", "NH₃"], "about": "Plane-wave PAW DFT on slabs in VASP 6.6.1, with no zero-point terms. A learned potential proposed the structures, r²SCAN+rVV10 converged them, and any other method is a single point on those. Where 17 saddles from the same search were set against experiments, mostly for small molecules on silicon and metals, r²SCAN+rVV10's energy from the gas was off by 0.38 eV on average (70% of their mean size), and too low in 16. Against seven measured activation energies of eliminations from silanes, halodisilanes and germanes in the gas, r²SCAN+rVV10 with zero-point terms was off by 0.18 eV on average (8%), and missed our mark on the changes between like reactions (0.28 eV off, or about 100% of their mean size). On those molecules ωB97M-V (7%) and CCSD(T) (5%) met our marks. The highest step of one atom's removal didn't predict the measured activation energies of eight whole etches of Si and SiO₂, and missed our mark. Three of those, all by halogens or their atoms, had a stage for which no path to a stable product was found, and the other five were off by 0.8 eV on average (about 80%). These checks, and any counts of repeated searches, are from calculations in our DFT code, another code. The quickest 26 of 28 steps that were searched afresh in both codes had the same sort of outcome, though in one a search found only a part of the path. Their r²SCAN+rVV10 barriers and other energies differed by a mean 0.018 eV (under 2%), and by at most 0.05 eV but for two reaction energies (0.13 and 0.28 eV), whose searches probably found different products. The other 2 weren't compared. RPBE has no dispersion term, so can put a state that dispersion binds, as it does a large adsorbed molecule, far too high. The methods' agreement is therefore also counted without it. A value “on a cluster” is a hybrid's on the slab, corrected to the named method on a cluster that is cut from it, and so isn't independent of that hybrid's."}], "members": [{"member": "Cl₂", "note": "No path was found. A search for the etchant's first reaction there has a record of its own."}, {"member": "F₂", "note": "No path was found. A search for the etchant's first reaction there has a record of its own."}, {"member": "HBr", "note": "No path was found."}, {"member": "HCl", "note": "Its own record lists a doubt.", "r²SCAN+rVV10": 1.17, "HSE06-D3(BJ)": 1.23, "rev-vdW-DF2": 1.08, "RPBE": 1.76, "ωB97M-V on a cluster": 1.37}, {"member": "HF", "r²SCAN+rVV10": 1.46, "HSE06-D3(BJ)": 1.65, "rev-vdW-DF2": 1.37, "RPBE": 1.68, "ωB97M-V on a cluster": 1.7}, {"member": "H₂", "r²SCAN+rVV10": 2.53, "HSE06-D3(BJ)": 2.55, "rev-vdW-DF2": 2.15, "RPBE": 2.34, "ωB97M-V on a cluster": 2.82}, {"member": "NH₃", "r²SCAN+rVV10": 1.44, "HSE06-D3(BJ)": 1.53, "rev-vdW-DF2": 1.4, "RPBE": 1.86, "ωB97M-V on a cluster": 1.62}], "agreement": {"margin": 0.03, "all methods but RPBE and ωB97M-V on a cluster": {"on_each_member's_sign": {"agree": 4, "disagree": 0}, "on_each_pair's_order": {"agree": 5, "disagree": 0, "too_close_to_tell": 1}}, "all methods": {"on_each_member's_sign": {"agree": 4, "disagree": 0}, "on_each_pair's_order": {"agree": 4, "disagree": 2}}, "HSE06-D3(BJ) against r²SCAN+rVV10": {"on_each_member's_sign": {"agree": 4, "disagree": 0}, "on_each_pair's_order": {"agree": 5, "disagree": 0, "too_close_to_tell": 1}, "mean_difference": 0.09, "mean_absolute_difference_as_percent_of_the_mean_size": 5.5, "mean_absolute_difference_in_changes_between_members_as_percent_of_their_mean_size": 13.2}, "rev-vdW-DF2 against r²SCAN+rVV10": {"on_each_member's_sign": {"agree": 4, "disagree": 0}, "on_each_pair's_order": {"agree": 5, "disagree": 0, "too_close_to_tell": 1}, "mean_difference": -0.15, "mean_absolute_difference_as_percent_of_the_mean_size": 9.1, "mean_absolute_difference_in_changes_between_members_as_percent_of_their_mean_size": 24.9}, "RPBE against r²SCAN+rVV10": {"on_each_member's_sign": {"agree": 4, "disagree": 0}, "on_each_pair's_order": {"agree": 4, "disagree": 1, "too_close_to_tell": 1}, "mean_difference": 0.26, "mean_absolute_difference_as_percent_of_the_mean_size": 21.5, "mean_absolute_difference_in_changes_between_members_as_percent_of_their_mean_size": 62.0}, "ωB97M-V on a cluster against r²SCAN+rVV10": {"on_each_member's_sign": {"agree": 4, "disagree": 0}, "on_each_pair's_order": {"agree": 5, "disagree": 0, "too_close_to_tell": 1}, "mean_difference": 0.228, "mean_absolute_difference_as_percent_of_the_mean_size": 13.8, "mean_absolute_difference_in_changes_between_members_as_percent_of_their_mean_size": 9.0}}}, {"quantity": "the adsorption energy, in eV", "methods_and_checks": [{"for": ["Cl₂", "HBr"], "about": "Plane-wave PAW DFT on slabs in VASP 6.6.1, with no zero-point terms. A learned potential proposed the structures, r²SCAN+rVV10 converged them, and any other method is a single point on those. Where 17 saddles from the same search were set against experiments, mostly for small molecules on silicon and metals, r²SCAN+rVV10's energy from the gas was off by 0.38 eV on average (70% of their mean size), and too low in 16. Against seven measured activation energies of eliminations from silanes, halodisilanes and germanes in the gas, r²SCAN+rVV10 with zero-point terms was off by 0.18 eV on average (8%), and missed our mark on the changes between like reactions (0.28 eV off, or about 100% of their mean size). On those molecules ωB97M-V (7%) and CCSD(T) (5%) met our marks. The highest step of one atom's removal didn't predict the measured activation energies of eight whole etches of Si and SiO₂, and missed our mark. Three of those, all by halogens or their atoms, had a stage for which no path to a stable product was found, and the other five were off by 0.8 eV on average (about 80%). These checks, and any counts of repeated searches, are from calculations in our DFT code, another code. The quickest 26 of 28 steps that were searched afresh in both codes had the same sort of outcome, though in one a search found only a part of the path. Their r²SCAN+rVV10 barriers and other energies differed by a mean 0.018 eV (under 2%), and by at most 0.05 eV but for two reaction energies (0.13 and 0.28 eV), whose searches probably found different products. The other 2 weren't compared. RPBE has no dispersion term, so can put a state that dispersion binds, as it does a large adsorbed molecule, far too high. The methods' agreement is therefore also counted without it."}, {"for": ["HCl", "HF", "H₂", "NH₃"], "about": "Plane-wave PAW DFT on slabs in VASP 6.6.1, with no zero-point terms. A learned potential proposed the structures, r²SCAN+rVV10 converged them, and any other method is a single point on those. Where 17 saddles from the same search were set against experiments, mostly for small molecules on silicon and metals, r²SCAN+rVV10's energy from the gas was off by 0.38 eV on average (70% of their mean size), and too low in 16. Against seven measured activation energies of eliminations from silanes, halodisilanes and germanes in the gas, r²SCAN+rVV10 with zero-point terms was off by 0.18 eV on average (8%), and missed our mark on the changes between like reactions (0.28 eV off, or about 100% of their mean size). On those molecules ωB97M-V (7%) and CCSD(T) (5%) met our marks. The highest step of one atom's removal didn't predict the measured activation energies of eight whole etches of Si and SiO₂, and missed our mark. Three of those, all by halogens or their atoms, had a stage for which no path to a stable product was found, and the other five were off by 0.8 eV on average (about 80%). These checks, and any counts of repeated searches, are from calculations in our DFT code, another code. The quickest 26 of 28 steps that were searched afresh in both codes had the same sort of outcome, though in one a search found only a part of the path. Their r²SCAN+rVV10 barriers and other energies differed by a mean 0.018 eV (under 2%), and by at most 0.05 eV but for two reaction energies (0.13 and 0.28 eV), whose searches probably found different products. The other 2 weren't compared. RPBE has no dispersion term, so can put a state that dispersion binds, as it does a large adsorbed molecule, far too high. The methods' agreement is therefore also counted without it. A value “on a cluster” is a hybrid's on the slab, corrected to the named method on a cluster that is cut from it, and so isn't independent of that hybrid's."}], "members": [{"member": "Cl₂", "note": "Its own record lists a doubt. A search for the etchant's first reaction there has a record of its own.", "r²SCAN+rVV10": -0.31, "HSE06-D3(BJ)": -0.29, "rev-vdW-DF2": -0.37, "RPBE": 0.06}, {"member": "HBr", "r²SCAN+rVV10": -0.21, "HSE06-D3(BJ)": -0.29, "rev-vdW-DF2": -0.22, "RPBE": 0.15}, {"member": "HCl", "note": "Its own record lists a doubt.", "r²SCAN+rVV10": -0.21, "HSE06-D3(BJ)": -0.25, "rev-vdW-DF2": -0.2, "RPBE": 0.15, "ωB97M-V on a cluster": -0.21}, {"member": "HF", "r²SCAN+rVV10": -0.24, "HSE06-D3(BJ)": -0.2, "rev-vdW-DF2": -0.21, "RPBE": 0.02, "ωB97M-V on a cluster": -0.2}, {"member": "H₂", "r²SCAN+rVV10": -0.05, "HSE06-D3(BJ)": -0.09, "rev-vdW-DF2": -0.06, "RPBE": 0.07, "ωB97M-V on a cluster": -0.08}, {"member": "NH₃", "r²SCAN+rVV10": -0.27, "HSE06-D3(BJ)": -0.28, "rev-vdW-DF2": -0.25, "RPBE": 0.13, "ωB97M-V on a cluster": -0.29}], "agreement": {"margin": 0.03, "all methods but RPBE and ωB97M-V on a cluster": {"on_each_member's_sign": {"agree": 6, "disagree": 0}, "on_each_pair's_order": {"agree": 7, "disagree": 0, "too_close_to_tell": 8}}, "all methods": {"on_each_member's_sign": {"agree": 0, "disagree": 5, "too_close_to_tell": 1}, "on_each_pair's_order": {"agree": 2, "disagree": 7, "too_close_to_tell": 6}}, "HSE06-D3(BJ) against r²SCAN+rVV10": {"on_each_member's_sign": {"agree": 6, "disagree": 0}, "on_each_pair's_order": {"agree": 7, "disagree": 0, "too_close_to_tell": 8}, "mean_difference": -0.0183, "mean_absolute_difference_as_percent_of_the_mean_size": 17.8, "mean_absolute_difference_in_changes_between_members_as_percent_of_their_mean_size": 53.6}, "rev-vdW-DF2 against r²SCAN+rVV10": {"on_each_member's_sign": {"agree": 6, "disagree": 0}, "on_each_pair's_order": {"agree": 10, "disagree": 0, "too_close_to_tell": 5}, "mean_difference": -0.00333, "mean_absolute_difference_as_percent_of_the_mean_size": 10.9, "mean_absolute_difference_in_changes_between_members_as_percent_of_their_mean_size": 37.1}, "RPBE against r²SCAN+rVV10": {"on_each_member's_sign": {"agree": 0, "disagree": 5, "too_close_to_tell": 1}, "on_each_pair's_order": {"agree": 4, "disagree": 4, "too_close_to_tell": 7}, "mean_difference": 0.312, "mean_absolute_difference_as_percent_of_the_mean_size": 145.0, "mean_absolute_difference_in_changes_between_members_as_percent_of_their_mean_size": 114.6}, "ωB97M-V on a cluster against r²SCAN+rVV10": {"on_each_member's_sign": {"agree": 4, "disagree": 0}, "on_each_pair's_order": {"agree": 4, "disagree": 0, "too_close_to_tell": 2}, "mean_difference": -0.0025, "mean_absolute_difference_as_percent_of_the_mean_size": 11.7, "mean_absolute_difference_in_changes_between_members_as_percent_of_their_mean_size": 33.3}}}, {"quantity": "the reaction energy, in eV", "methods_and_checks": [{"for": ["Cl₂", "F₂", "HBr"], "about": "Plane-wave PAW DFT on slabs in VASP 6.6.1, with no zero-point terms. A learned potential proposed the structures, r²SCAN+rVV10 converged them, and any other method is a single point on those. Where 17 saddles from the same search were set against experiments, mostly for small molecules on silicon and metals, r²SCAN+rVV10's energy from the gas was off by 0.38 eV on average (70% of their mean size), and too low in 16. Against seven measured activation energies of eliminations from silanes, halodisilanes and germanes in the gas, r²SCAN+rVV10 with zero-point terms was off by 0.18 eV on average (8%), and missed our mark on the changes between like reactions (0.28 eV off, or about 100% of their mean size). On those molecules ωB97M-V (7%) and CCSD(T) (5%) met our marks. The highest step of one atom's removal didn't predict the measured activation energies of eight whole etches of Si and SiO₂, and missed our mark. Three of those, all by halogens or their atoms, had a stage for which no path to a stable product was found, and the other five were off by 0.8 eV on average (about 80%). These checks, and any counts of repeated searches, are from calculations in our DFT code, another code. The quickest 26 of 28 steps that were searched afresh in both codes had the same sort of outcome, though in one a search found only a part of the path. Their r²SCAN+rVV10 barriers and other energies differed by a mean 0.018 eV (under 2%), and by at most 0.05 eV but for two reaction energies (0.13 and 0.28 eV), whose searches probably found different products. The other 2 weren't compared. RPBE has no dispersion term, so can put a state that dispersion binds, as it does a large adsorbed molecule, far too high. The methods' agreement is therefore also counted without it."}, {"for": ["HCl", "HF", "H₂", "NH₃"], "about": "Plane-wave PAW DFT on slabs in VASP 6.6.1, with no zero-point terms. A learned potential proposed the structures, r²SCAN+rVV10 converged them, and any other method is a single point on those. Where 17 saddles from the same search were set against experiments, mostly for small molecules on silicon and metals, r²SCAN+rVV10's energy from the gas was off by 0.38 eV on average (70% of their mean size), and too low in 16. Against seven measured activation energies of eliminations from silanes, halodisilanes and germanes in the gas, r²SCAN+rVV10 with zero-point terms was off by 0.18 eV on average (8%), and missed our mark on the changes between like reactions (0.28 eV off, or about 100% of their mean size). On those molecules ωB97M-V (7%) and CCSD(T) (5%) met our marks. The highest step of one atom's removal didn't predict the measured activation energies of eight whole etches of Si and SiO₂, and missed our mark. Three of those, all by halogens or their atoms, had a stage for which no path to a stable product was found, and the other five were off by 0.8 eV on average (about 80%). These checks, and any counts of repeated searches, are from calculations in our DFT code, another code. The quickest 26 of 28 steps that were searched afresh in both codes had the same sort of outcome, though in one a search found only a part of the path. Their r²SCAN+rVV10 barriers and other energies differed by a mean 0.018 eV (under 2%), and by at most 0.05 eV but for two reaction energies (0.13 and 0.28 eV), whose searches probably found different products. The other 2 weren't compared. RPBE has no dispersion term, so can put a state that dispersion binds, as it does a large adsorbed molecule, far too high. The methods' agreement is therefore also counted without it. A value “on a cluster” is a hybrid's on the slab, corrected to the named method on a cluster that is cut from it, and so isn't independent of that hybrid's."}], "members": [{"member": "Cl₂", "note": "Its own record lists a doubt. A search for the etchant's first reaction there has a record of its own.", "r²SCAN+rVV10": -1.85, "HSE06-D3(BJ)": -1.74, "rev-vdW-DF2": -1.78, "RPBE": -1.0}, {"member": "F₂", "note": "Its own record lists a doubt. A search for the etchant's first reaction there has a record of its own.", "r²SCAN+rVV10": -5.54, "HSE06-D3(BJ)": -5.3, "rev-vdW-DF2": -5.31, "RPBE": -4.84}, {"member": "HBr", "note": "It's to the lowest product found. The first search's product gives -0.02 eV in r²SCAN+rVV10. ", "r²SCAN+rVV10": -0.08, "HSE06-D3(BJ)": -0.09, "rev-vdW-DF2": -0.08, "RPBE": 0.34}, {"member": "HCl", "note": "Its own record lists a doubt. It's to the lowest product found. The path's own is +0.14 eV in r²SCAN+rVV10. ", "r²SCAN+rVV10": 0.05, "HSE06-D3(BJ)": 0.09, "rev-vdW-DF2": 0.07, "RPBE": 0.47}, {"member": "HF", "note": "It's to the lowest product found. The path's own is +0.36 eV in r²SCAN+rVV10. ", "r²SCAN+rVV10": 0.17, "HSE06-D3(BJ)": 0.37, "rev-vdW-DF2": 0.23, "RPBE": 0.54}, {"member": "H₂", "r²SCAN+rVV10": 0.77, "HSE06-D3(BJ)": 0.75, "rev-vdW-DF2": 0.82, "RPBE": 0.98, "ωB97M-V on a cluster": 0.71}, {"member": "NH₃", "r²SCAN+rVV10": 0.95, "HSE06-D3(BJ)": 1.01, "rev-vdW-DF2": 0.97, "RPBE": 1.36, "ωB97M-V on a cluster": 0.97}], "agreement": {"margin": 0.03, "all methods but RPBE and ωB97M-V on a cluster": {"on_each_member's_sign": {"agree": 7, "disagree": 0}, "on_each_pair's_order": {"agree": 21, "disagree": 0}}, "all methods": {"on_each_member's_sign": {"agree": 6, "disagree": 1}, "on_each_pair's_order": {"agree": 21, "disagree": 0}}, "HSE06-D3(BJ) against r²SCAN+rVV10": {"on_each_member's_sign": {"agree": 7, "disagree": 0}, "on_each_pair's_order": {"agree": 21, "disagree": 0}, "mean_difference": 0.0886, "mean_absolute_difference_as_percent_of_the_mean_size": 7.2, "mean_absolute_difference_in_changes_between_members_as_percent_of_their_mean_size": 5.1}, "rev-vdW-DF2 against r²SCAN+rVV10": {"on_each_member's_sign": {"agree": 7, "disagree": 0}, "on_each_pair's_order": {"agree": 21, "disagree": 0}, "mean_difference": 0.0643, "mean_absolute_difference_as_percent_of_the_mean_size": 4.8, "mean_absolute_difference_in_changes_between_members_as_percent_of_their_mean_size": 3.3}, "RPBE against r²SCAN+rVV10": {"on_each_member's_sign": {"agree": 6, "disagree": 1}, "on_each_pair's_order": {"agree": 21, "disagree": 0}, "mean_difference": 0.483, "mean_absolute_difference_as_percent_of_the_mean_size": 35.9, "mean_absolute_difference_in_changes_between_members_as_percent_of_their_mean_size": 10.4}, "ωB97M-V on a cluster against r²SCAN+rVV10": {"on_each_member's_sign": {"agree": 2, "disagree": 0}, "on_each_pair's_order": {"agree": 1, "disagree": 0}, "mean_difference": -0.02, "mean_absolute_difference_as_percent_of_the_mean_size": 4.7, "mean_absolute_difference_in_changes_between_members_as_percent_of_their_mean_size": 44.4}}}]}